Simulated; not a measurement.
{"formula": "CaUO4", "space_group": "R-3m", "property": "spin–orbit splittings at the band edges", "method": {"name": "r²SCAN with spin–orbit coupling", "program": "dft", "known_error": "In our tests on 11 semiconductors with no atom heavier than tellurium, r²SCAN's split-off energies were typically 5% under the measured ones (in Carrier and Wei, arXiv:cond-mat/0403409), while its gaps are usually too narrow, and its spin splittings have had only one test against measurement (Sakano et al., arXiv:1205.3005)."}, "notes": ["The bands, and so the gap, were made self-consistent with spin–orbit coupling, with no atom moved.", "The crystal has an inversion, which with time reversal keeps every level twofold, so no band's spins are split.", "Coordinates of k are in the reciprocal axes of the conventional cell.", "The remaining notes are on the crystal's structure and ground state.", "Where empty 5f levels set the gap, that in r²SCAN can be far narrower than a hybrid functional's, and we haven't tested it against measurement.", "With spin–orbit coupling a gap in r²SCAN is usually too narrow, so it needn't be nearer the real one than the gap without."], "structure": {"cell": {"a": 3.874, "c": 17.617}, "sites": [["Ca", "3a", 0, 0, 0], ["U", "3b", 0, 0, 0.5], ["O", "6c", 0, 0, 0.137], ["O", "6c", 0, 0, 0.3884]], "relaxed_in": "r²SCAN", "starting_structure": "a calculated one from the Materials Project"}, "values": {"r²SCAN_gap_without_the_coupling_eV": 2.51, "r²SCAN_gap_with_the_coupling_eV": 2.33, "valence_top_at": "near k = (0.22, 0, 0.61)", "conduction_bottom_at": "zone-boundary point k = (0.5, 0, 0.5)", "valence_spin_splitting_meV": 0, "valence_spin_splitting_coefficient_α_eV_Å": 0, "conduction_spin_splitting_meV": 0, "conduction_spin_splitting_coefficient_α_eV_Å": 0}, "ground_state": {"method": "r²SCAN", "program": "dft", "energy_above_hull_meV_per_atom": 0, "magnetic_order": "none"}, "notes_on_the_results": {"notes": ["Without the coupling, the conduction edge at the zone-boundary point k = (0.5, 0, 0.5) has three levels within 771 meV. With it, the second pair of levels there lies 402 meV higher than the first, and the third 1.02 eV higher. The closest fit to one threefold level has a split-off energy of 497 meV. That doesn't count as a value, since they may be unrelated f levels of U.", "Without the coupling, the valence edge isn't a threefold level that lies clear of the other bands, so it gets no split-off energy."]}, "run_times": {"this_property": ["r²SCAN+SOC single point with band energies (6 atoms, 108 k-points, with a search for the band edges over many further k-points): 20 s on 16 vCPUs (AMD EPYC)."]}}